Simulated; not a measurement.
{"material": "amorphous In₆₁Si₂₀Mg₁₉ oxide", "nominal_atomic_percent": {"In": 24.35, "Mg": 7.58, "O": 60.08, "Si": 7.98}, "how_its_cells_were_made": "The learned potential PET-MAD-S 1.6 cooled 6 melts of about 99 atoms (starting temperature 3400 to 4100 K) at 78 to 220 K/ps, with its pressure corrected to DFT's, to 45% of their starting temperature, and then to 300 K in a few ps. VASP, in r²SCAN+rVV10 without spin, then relaxed each glass's atoms and volume at 0 K. Springs kept the hot anions from pairing. So fast a quench leaves more disorder than a real glass has, and the composition may really crystallise or unmix.", "cell": "Number 3 of 6. One cell's values scatter about the glass's.", "atoms_in_the_cell": {"In": 24, "Mg": 7, "O": 59, "Si": 8}, "structure": {"method": "A learned potential's quench, last relaxed in r²SCAN+rVV10 by our DFT code.", "cubic_cell_side_angstrom": 10.953, "positions_angstrom": {"In": [[5.97, 8.63, 5.04], [1.34, 3.24, 10.15], [4.4, 6.13, 3.29], [5.53, 2.67, 3.86], [4.38, 0.39, 6.3], [1.34, 6.07, 5.1], [4.21, 4.73, 9.66], [8.44, 9.76, 8.28], [4.19, 0.46, 10.09], [6.81, 4.01, 0.8], [1.82, 5.86, 1.08], [0.53, 10.73, 9.86], [2.36, 9.69, 1.19], [9.11, 2.27, 9.27], [0.6, 8.95, 7.33], [0.86, 3.63, 3.28], [1.78, 0.66, 4.36], [7.49, 0.91, 0.85], [3.65, 3.79, 6.24], [3.4, 2.39, 1.5], [10.44, 0.87, 1.45], [9.1, 8.08, 5.48], [6.27, 2.21, 7.92], [6.99, 5.37, 5.21]], "Mg": [[10.73, 8.1, 0.41], [4.77, 10.94, 2.95], [9.6, 5.92, 2.86], [3.15, 8.1, 9.89], [6.15, 7.61, 8.0], [7.54, 0.1, 3.9], [9.48, 0.83, 6.14]], "O": [[7.91, 9.05, 3.87], [2.86, 10.02, 5.48], [1.95, 4.06, 4.97], [4.92, 4.61, 4.72], [9.79, 9.86, 6.42], [1.04, 1.43, 0.07], [3.87, 5.89, 1.41], [1.81, 9.69, 3.27], [2.35, 8.08, 7.99], [3.65, 2.55, 10.34], [6.36, 1.03, 2.66], [7.04, 8.63, 9.48], [10.15, 3.7, 10.41], [1.81, 3.72, 1.44], [0.38, 1.36, 5.82], [7.37, 3.72, 3.84], [8.79, 2.31, 1.98], [4.68, 7.96, 6.61], [9.86, 3.93, 3.75], [2.83, 7.36, 4.35], [7.88, 3.59, 8.06], [4.35, 6.75, 8.77], [3.74, 0.32, 1.29], [5.41, 2.22, 5.92], [6.14, 10.71, 10.78], [1.16, 10.93, 7.86], [2.89, 5.82, 6.68], [8.67, 1.53, 4.55], [8.79, 6.24, 4.68], [0.62, 1.57, 3.0], [2.22, 5.08, 9.97], [8.28, 0.91, 7.77], [7.07, 8.69, 1.26], [0.46, 2.46, 8.28], [0.28, 9.95, 0.88], [7.16, 2.43, 10.4], [5.15, 0.46, 8.22], [7.42, 8.56, 6.72], [8.71, 10.54, 2.09], [2.74, 1.81, 6.77], [2.6, 10.08, 10.02], [9.35, 0.6, 10.48], [6.13, 6.87, 4.04], [8.53, 5.12, 1.12], [4.73, 8.55, 10.91], [0.15, 7.5, 5.92], [6.93, 5.88, 7.37], [1.83, 7.83, 0.42], [5.84, 10.67, 4.96], [10.33, 9.04, 9.12], [10.73, 6.15, 0.22], [4.8, 3.75, 7.96], [9.49, 7.85, 2.04], [5.19, 3.48, 1.91], [4.37, 9.09, 3.4], [8.73, 5.68, 9.42], [0.7, 5.81, 3.03], [6.32, 5.03, 9.91], [3.6, 1.57, 3.67]], "Si": [[1.21, 1.48, 7.22], [8.72, 2.83, 3.55], [8.34, 8.93, 2.26], [6.22, 9.06, 10.85], [7.43, 5.04, 8.67], [3.52, 7.12, 7.39], [9.54, 5.18, 10.77], [2.96, 8.96, 4.17]]}}, "density": {"method": "The volume that VASP's r²SCAN+rVV10 gave after the learned potential's quench.", "known_error": "It was 4% from the measured density (root mean square) in 45 oxide glasses and dense films.", "g_per_cm3": 5.17}, "thermal_conductivity": {"method": "Calculated by the harmonic theory of Allen and Feldman, in r²SCAN+rVV10 without spin, by our plane-wave PAW DFT code. That relaxed the cell's atoms again at its volume, to 0.003 eV/Å, and found its force constants by perturbation theory, at 500 eV and Γ. They were interpolated to 4×4×4 wavevectors, with the long-ranged forces of the Born charges. A mode's diffusivity sums its couplings to the others by the heat flux, and we gave that sum's delta function a Gaussian's standard deviation of 1.2 meV, which is four spacings of the lower half of the modes. The modes have Bose–Einstein statistics, and the structure is frozen at every temperature. Anharmonicity, the long free paths of sound waves, any electrons' heat and a film's interfaces are left out.", "known_error": "It usually reads low, and it failed its check on films. For about 55 bulk oxide glasses at room temperature, it gave a median 0.8 of the measured value, and 0.65 to 1.1 for eight in ten. About a quarter of those were measured as diffusivities, which we multiplied by our own heat capacities. For 19 oxide and nitride films the median was 0.8 too, but that range was 0.5 to 1.6, and it predicted the changes between one laboratory's films no better than assuming none. In–Zn and In–Ga–Zn oxides read 0.45 to 0.75, and no oxide of Hf or Zr could be checked. Other temperatures are nearly unchecked, and the cold values can be much lower still, as Si₃N₄'s was at 100 K.", "at_300_k_w_per_m_k": 0.635, "along_x_y_and_z_at_300_k_w_per_m_k": [0.659, 0.631, 0.616], "by_temperature_w_per_m_k": {"100 K": 0.352, "150 K": 0.466, "200 K": 0.544, "250 K": 0.598, "300 K": 0.635, "400 K": 0.681, "500 K": 0.707, "600 K": 0.723}}, "dielectric_response": {"method": "Perturbation theory in r²SCAN+rVV10 by our DFT code, on a shifted 2×2×2 mesh, with the ions' part from the harmonic modes at Γ. One soft mode can dominate that part in a cell.", "known_error": "These weren't themselves checked against measurements. In 356 oxide cells both constants were a median 2% above those of a method in VASP, whose static constant erred by about 25% against measured oxides. That one was 1.6 to 1.8 times too high for five of nine films with much La or Zr, and only 0.4 to 0.6 of the four highest measured constants, those of Nb₂O₅, SrTa₂O₆, LaLuO₃ and a bismuth borate.", "electronic_dielectric_constant": 3.54, "static_dielectric_constant": 10.8, "mean_born_charges_e": {"In": 3.11, "Mg": 2.07, "O": -1.94, "Si": 3.19}}, "notes_on_the_results": {"remarks": ["1 of the 6 melts showed Bragg peaks at first, and ended amorphous only when cooled again, faster."]}, "run_times": ["r²SCAN+rVV10 relaxation, perturbation theory with a field and Allen–Feldman sums in our DFT code (98 atoms): 632 s on 16 vCPUs (AMD EPYC)."]}